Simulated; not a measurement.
{"formula": "ThCu4Al8", "space_group": "I4/mmm", "property": "electric field gradients and quadrupole couplings", "method": {"name": "r²SCAN", "program": "dft", "known_error": "In our tests on 74 crystals, 83 quadrupole couplings of various elements lay typically 10% from the measured ones, and within 25% four times in five, though small ones can be far off."}, "notes": ["The gradients are for atoms at rest. Vzz is the tensor's principal value of largest size. A coupling is the size of eQVzz/h, for the isotope's tabulated quadrupole moment Q (Stone, IAEA, INDC(NDS)-0833, 2021). A site's number counts its element's sites in the structure's order.", "Spin–orbit coupling is left out, which can move the gradients at and beside Th. In our tests it moved some heavy elements' by next to nothing, and Bi's in Bi₂Se₃ by over half.", "We haven't compared a gradient at Th with measurement, so the known error doesn't cover it."], "caution": "Some of these results are doubtful; see the notes after them.", "structure": {"cell": {"a": 8.852, "c": 5.117}, "sites": [["Th", "2a", 0, 0, 0], ["Cu", "8f", 0.25, 0.25, 0.25], ["Al", "8i", 0.3504, 0, 0], ["Al", "8j", 0.2784, 0.5, 0]], "relaxed_in": "r²SCAN", "starting_structure": "a calculated one from the Materials Project"}, "values": {"sites": {"Th": {"Vzz_1e21_V_per_m2": 5.14, "asymmetry": 0.0, "isotope": "229Th", "quadrupole_coupling_size_MHz": 387, "highest_NQR_line_MHz": 116}, "Cu": {"Vzz_1e21_V_per_m2": -2.08, "asymmetry": 0.76, "Vzz_axis": "at 33° to its shortest bond (to Cu)", "isotope": "63Cu", "quadrupole_coupling_size_MHz": 11.1, "highest_NQR_line_MHz": 6.06}, "Al1": {"Vzz_1e21_V_per_m2": 1.55, "asymmetry": 0.71, "isotope": "27Al", "quadrupole_coupling_size_MHz": 5.5, "highest_NQR_line_MHz": 1.53}, "Al2": {"Vzz_1e21_V_per_m2": 1.38, "asymmetry": 0.38, "isotope": "27Al", "quadrupole_coupling_size_MHz": 4.88, "highest_NQR_line_MHz": 1.43}}}, "ground_state": {"method": "r²SCAN", "program": "dft", "energy_above_hull_meV_per_atom": 14, "magnetic_order": "none"}, "notes_on_the_results": {"notes": ["By Löwdin's projections, Cu's d orbitals hold 9.69 electrons, and dxy + dx²−y² − (dxz + dyz)/2 − dz² is −0.03, with z along the axis of Vzz. These counts move charge from anions to cations, so they compare only between sites with like neighbours, and to about 0.03 electron. A positive imbalance makes Vzz more positive, but uneven p orbitals, which aren't counted, often outweigh it.", "At Th, Al1 and Al2, a coarser mesh of k-points may change the gradient by up to a quarter, or by 0.04 × 10²¹ V/m² where it is small."]}, "run_times": {"this_property": ["r²SCAN single point with electric field gradients (13 atoms, 1,215 k-points): 10 s on 16 vCPUs (AMD EPYC).", "r²SCAN single point with electric field gradients (13 atoms, 500 k-points): 19 s on 4 vCPUs (AMD EPYC).", "r²SCAN single point (13 atoms, 500 k-points): 26 s on 4 vCPUs (AMD EPYC).", "Together these used 5.7 vCPU-minutes."]}}